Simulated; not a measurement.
{"formula": "Y3Mg2Pt3", "space_group": "P6_3/mcm", "property": "orbital make-up of the electronic states", "method": {"name": "r²SCAN, with Löwdin's projections of the states", "program": "our DFT code", "known_error": "In our tests on 61 crystals, our DFT code and VASP agreed within 0.05 eV on a centre and 1 point on a share nine times in ten, but another choice of orbitals often changes a share by 10 to 60% of itself, and typically moves a centre by 0.1 eV, or by 0.3 for an early metal's d and 0.7 for a metal's p."}, "notes": ["Our DFT code projects the states on free atoms' orbitals, made orthogonal by Löwdin's method, and our own script averages over energy, so counts and shares are approximate.", "A shell's centre is the mean energy of the middle 80% of its filled states, over all its element's atoms, and its marks are the means around their 10% and 90% points. Its count includes its share of the bonds, so a formally empty shell has one too.", "Energies are from the Fermi level, and states are counted down to −12 eV, or −17 for Y 4d. A shell may have gaps between its marks, so its centre is a mean and needn't be a level. Weight in a distant band can pull a mark far out, and the centre too.", "Densities of states are of both spins, and are converged to about 5%, except beside narrow peaks and in dips. Those at the Fermi level are averaged over about 0.1 eV, so beside a steep edge they take in its tail.", "The rest of the states lies in shells that aren't named, such as most elements' outer s, or in no orbital, as between the atoms. Most metals' empty p shells aren't projected on, so their neighbours' counts and shares take in part of that weight.", "The d shell of Y is wide enough to take in part of the neighbours' states, so its weight in the filled states and at the Fermi level can be too high.", "These states are calculated without spin–orbit coupling, which would split Pt 5d."], "values": {"filled_shells": {"Y 4d": {"electrons_per_atom": 2.1, "centre_eV": -2.54, "lower_mark_eV": -4.6, "upper_mark_eV": -0.3}, "Pt 5d": {"electrons_per_atom": 9.1, "centre_eV": -3.49, "lower_mark_eV": -4.3, "upper_mark_eV": -2.6}}, "states_at_the_fermi_level_per_eV_per_atom": 0.67, "mean_states_per_eV_per_atom_in_ranges_from_the_fermi_level": {"−1.5 to 0 eV": 0.44, "−0.3 to 0 eV": 0.52, "0 to 0.3 eV": 0.66, "0 to 1.5 eV": 0.55}, "shares_at_the_fermi_level_percent": {"Y 4d": 55, "Pt 5d": 8, "the rest": 36}, "states_at_the_fermi_level_per_eV_per_atom_of_its_element": {"Y 4d": 0.98, "Pt 5d": 0.14}}, "structure": {"cell": {"a": 8.347, "c": 5.759}, "sites": [["Y", "6g", 0.274, 0, 0.25], ["Mg", "4d", "1/3", "2/3", 0], ["Pt", "6g", 0.6132, 0, 0.25]], "relaxed_in": "r²SCAN", "starting_structure": "a calculated one from the Alexandria database"}, "ground_state": {"method": "r²SCAN", "program": "our DFT code", "energy_above_hull_meV_per_atom": 39, "magnetic_order": "none"}, "notes_on_the_results": {"notes": ["Within 1.5 eV of the Fermi level the density of states, per eV and atom and averaged over about 0.1 eV, is highest (0.81) at +0.40 eV. It stays above half of that from −0.72 to +1.13 eV. Within 1.5 eV of the Fermi level it is lowest (0.16) at +1.45 eV."]}, "run_times": {"this_property": ["Our DFT code, r²SCAN single point with density of states (16 atoms, 150 k-points, 972-point k-mesh for the density of states): 22 s on 16 vCPUs (AMD EPYC)."]}}